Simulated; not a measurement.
{"formula": "AgRhO2", "space_group": "R-3m", "property": "refractive index and optical absorption", "method": {"name": "r²SCAN by independent particles, moved to HSE06's gap, without excitons, local fields, phonons or spin–orbit coupling", "program": "dft", "known_error": "In our test on pyrite, in which so large a shift was set by d levels, this method put the edge of absorption over 1 eV too high."}, "notes": ["The onsets share the error of HSE06's gap. In our tests on 13 compounds of Ru, Rh or Os without moments, to which it gave under 2.3 eV, HSE06's gap was always wider than the measured one, by 0.35 eV on average.", "Coordinates of k are in the reciprocal axes of the conventional cell.", "The remaining notes are on the crystal's structure and ground state.", "r²SCAN puts Cu's and Ag's filled d levels too high, so such a compound's gap is typically 0.8 to 1.5 eV too narrow, and can close."], "caution": "Some of these results are doubtful; see the notes after them.", "values": {"refractive_index_at_long_wavelengths": 2.82, "electronic_permittivity": 7.95, "refractive_index_at_589_nm": 3.18, "refractive_index_at_589_nm_by_polarisation": {"across c": 3.12, "along c": 3.29}, "birefringence_at_long_wavelengths": 0.007, "birefringence_at_589_nm": 0.173, "abbe_number": null, "onset_of_direct_absorption_at_1_per_μm_eV": 2.45, "onset_above_band_gap_eV": 0.34, "onset_of_direct_absorption_at_10_per_μm_eV": 2.55, "direct_absorption_at_589_nm_per_μm": 0, "efficiency_of_an_ideal_solar_cell_0.5_μm_thick_by_direct_absorption_percent": 11.2}, "structure": {"cell": {"a": 3.074, "c": 18.687}, "sites": [["Ag", "3a", 0, 0, 0], ["Rh", "3b", 0, 0, 0.5], ["O", "6c", 0, 0, 0.1126]], "relaxed_in": "r²SCAN", "starting_structure": "a calculated one from the Materials Project"}, "measured": ["The measured optical gap is 1.7 eV, the onset of absorption, at an unstated temperature, by diffuse reflectance, on a powder in KBr, taken here to be of the form with space group R-3m (Park et al., 2018).", "A measured optical gap includes the effect of vibrations, which usually narrow it, by as much as 1 eV in the widest gaps. The exciton's binding lowers it too, and only some calculations include that. It can lie above a calculated one where the gap is indirect or forbidden, or where it is read from a Tauc plot, which depends on the kind of transition that is assumed."], "ground_state": {"method": "r²SCAN", "program": "dft", "energy_above_hull_meV_per_atom": 0, "magnetic_order": "none"}, "notes_on_the_results": {"notes": ["The shift to HSE06's gap, of 1.34 eV, is probably set by d or f levels. It would then be false for the other transitions, and this spectrum far from the real one.", "Every transition is moved up by 1.34 eV, which makes the least direct gap 2.45 eV, as in HSE06. The band gap in HSE06 is 2.11 eV, and without phonons nothing is absorbed between the two.", "The transition across r²SCAN's least direct gap, at a point near k = (0, 0.3, 0.98), is weak: its Kane energy 2|p|²/m is 0.60 eV, as a mean over polarisations (0.28 across c and 1.2 along c). The first transition at that point whose mean Kane energy is 1 eV or more lies 2.29 eV higher. But absorption is strong just above that gap, so the transition across the least direct gap doesn't describe the edge.", "Up to 9 eV, the mean ε₂, smoothed, has peaks of 10 at 3.7 eV, 9.2 at 5.1 eV, 8.2 at 6.9 eV and 6.2 at 8.6 eV.", "The mean index rises by 0.5636 from 656 to 486 nm, for an Abbe number of 3.9, which doesn't count, since the crystal absorbs at or near those wavelengths.", "Sunlight (AM1.5G) offers 12.3 mA/cm² above the band gap of 2.11 eV, of which a film 500 nm thick on a mirror, with no reflection at its front, absorbs 6.8. With only the radiative loss of a perfect absorber with that gap, a film's efficiency would be 11.2%. That counts only direct absorption. With so indirect a gap a real film also absorbs with a phonon's help, as silicon does, and could be far more efficient. That is as uncertain as the absorption near the edge.", "The shift exceeds the gap that it corrects, so the strength of the absorption near the edge is uncertain."]}, "run_times": {"this_property": ["HSE06 single point with band energies (4 atoms, 432 k-points, bands at 4 k-points): 37 s on 16 vCPUs (AMD EPYC).", "r²SCAN single point with independent-particle optics, 2 runs (4 atoms, 722 k-points): 6 s (1 k-point for the optics, 11 empty bands) and 7.7 min (18 empty bands) on 4 vCPUs (AMD EPYC).", "Together these used 41 vCPU-minutes."]}}